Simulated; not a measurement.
{"formula": "Zr3NiAl3Si2", "space_group": "P-62m", "property": "orbital make-up of the electronic states", "method": {"name": "r²SCAN, with Löwdin's projections of the states", "program": "our DFT code", "known_error": "In our tests on 61 crystals, our DFT code and VASP agreed within 0.05 eV on a centre and 1 point on a share nine times in ten, but another choice of orbitals often changes a share by 10 to 60% of itself, and typically moves a centre by 0.1 eV, or by 0.3 for an early metal's d and 0.7 for a metal's p."}, "notes": ["Our DFT code projects the states on free atoms' orbitals, made orthogonal by Löwdin's method, and our own script averages over energy, so counts and shares are approximate.", "A shell's centre is the mean energy of the middle 80% of its filled states, over all its element's atoms, and its marks are the means around their 10% and 90% points. Its count includes its share of the bonds, so a formally empty shell has one too.", "Energies are from the Fermi level, and states are counted down to −12 eV, or −17 for Zr 4d, Al 3p and Si 3p. A shell may have gaps between its marks, so its centre is a mean and needn't be a level. Weight in a distant band can pull a mark far out, and the centre too.", "Densities of states are of both spins, and are converged to about 5%, except beside narrow peaks and in dips. Those at the Fermi level are averaged over about 0.1 eV, so beside a steep edge they take in its tail.", "The rest of the states lies in shells that aren't named, such as most elements' outer s, or in no orbital, as between the atoms. Most metals' empty p shells aren't projected on, so their neighbours' counts and shares take in part of that weight."], "values": {"filled_shells": {"Zr 4d": {"electrons_per_atom": 3.2, "centre_eV": -2.43, "lower_mark_eV": -6.3, "upper_mark_eV": -0.2}, "Ni 3d": {"electrons_per_atom": 8.9, "centre_eV": -2.47, "lower_mark_eV": -3.5, "upper_mark_eV": -1.1}, "Al 3p": {"electrons_per_atom": 2.3, "centre_eV": -3.83, "lower_mark_eV": -8.3, "upper_mark_eV": -0.9}, "Si 3p": {"electrons_per_atom": 3.0, "centre_eV": -3.52, "lower_mark_eV": -6.3, "upper_mark_eV": -1.6}}, "states_at_the_fermi_level_per_eV_per_atom": 0.56, "mean_states_per_eV_per_atom_in_ranges_from_the_fermi_level": {"−1.5 to 0 eV": 0.46, "−0.3 to 0 eV": 0.82, "0 to 0.3 eV": 0.41, "0 to 1.5 eV": 0.45}, "shares_at_the_fermi_level_percent": {"Zr 4d": 63, "Ni 3d": 14, "Al 3p": 10, "Si 3p": 4, "the rest": 10}, "states_at_the_fermi_level_per_eV_per_atom_of_its_element": {"Zr 4d": 1.05, "Ni 3d": 0.69, "Al 3p": 0.17, "Si 3p": 0.1}}, "structure": {"cell": {"a": 6.68, "c": 3.82}, "sites": [["Zr", "3f", 0.397, 0, 0], ["Ni", "1a", 0, 0, 0], ["Al", "3g", 0.7605, 0, 0.5], ["Si", "2d", "1/3", "2/3", 0.5]], "relaxed_in": "r²SCAN", "starting_structure": "a calculated one from the Alexandria database"}, "ground_state": {"method": "r²SCAN", "program": "our DFT code", "energy_above_hull_meV_per_atom": 44, "magnetic_order": "none"}, "notes_on_the_results": {"notes": ["Within 1.5 eV of the Fermi level the density of states, per eV and atom and averaged over about 0.1 eV, is highest (0.91) at −0.15 eV. It stays above half of that from −0.47 to +0.08 eV. Within 1.5 eV of the Fermi level it is lowest (0.24) at +0.80 eV."]}, "run_times": {"this_property": ["Our DFT code, r²SCAN single point with density of states (9 atoms, 324 k-points, 2,448-point k-mesh for the density of states): 18 s on 16 vCPUs (AMD EPYC)."]}}